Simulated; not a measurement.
{"formula": "Mn2AsO6", "space_group": "P4_2/mnm", "property": "magnetic moments under pressure", "method": {"name": "r²SCAN+U (U = 1.7 eV on Mn), from cells of slightly less and more volume with the shape and atoms relaxed, at 0 K", "program": "dft", "known_error": "In our tests of r²SCAN on three strongly magnetic metals, the net moment's fall with pressure was within 12% of the measured one in two of them, but three times too small in YFe₂, and in 29 crystals whose d ln m/d ln V was 1 or more, another meta-GGA found no magnetic order in half, and typically differed by a factor of two in the rest."}, "notes": ["The remaining notes are on the crystal's structure and ground state.", "Another structure of this formula, one from Alexandria in space group P321, lies 9 meV per atom below the crystal.", "r²SCAN+U can choose the wrong magnetic order, or give one to a crystal that really has none."], "caution": "Some of these results are doubtful; see the notes after them.", "structure": {"cell": {"a": 4.476, "c": 8.671}, "sites": [["Mn", "4e", 0, 0, 0.3338], ["As", "2a", 0, 0, 0], ["O", "4f", 0.2974, 0.2974, 0], ["O", "8j", 0.3121, 0.3121, 0.3398]], "relaxed_in": "r²SCAN+U (U = 1.7 eV on Mn)", "starting_structure": "a calculated one from the Alexandria database"}, "values": {"log_moment_slope_with_log_volume": 0.34, "hydrostatic_bulk_modulus_GPa": 209}, "ground_state": {"method": "r²SCAN+U", "program": "dft", "energy_above_hull_meV_per_atom": 26, "magnetic_order": "ferromagnetic"}, "notes_on_the_results": {"notes": ["With 2% less and more volume (steps of 0.02 in ln V), and the shape and atoms relaxed, in the same magnetic order, the pressure changes by +4.42 and −3.92 GPa, which is a bulk modulus of 209 GPa. Each 1% of volume changes a by 0.43% and c by 0.14%.", "The integral of the spin density's size, which is 0.86 μB per atom, changes by −0.67% when squeezed and by +0.70% when stretched, so d ln m/d ln V is 0.34. The net moment doesn't change.", "Its elastic constants didn't settle whether the structure is mechanically stable, and these results are for it with its symmetry kept.", "The remaining notes are on the crystal's structure and ground state.", "The crystal comes out as a metal with its U, which suits insulators: a U favours moments, and an order of charges or orbitals that would open a gap can be missed."]}, "run_times": {"this_property": ["r²SCAN+U relaxation in a fixed cell, 5 runs (18 atoms, 512 k-points, spin-polarised): from 18 s (1 step) to 43 s (4 steps) on 16 vCPUs, summing to 2.7 min."]}}